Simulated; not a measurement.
{"formula": "Li3Pa2PuSe6", "space_group": "C2/m", "property": "electric field gradients and quadrupole couplings", "method": {"name": "r²SCAN", "program": "dft", "known_error": "In our tests on 74 crystals, none a known magnet or with a U, 83 quadrupole couplings lay typically 10% from the measured ones, but small ones can be far off, and in four salts with nearly degenerate d orbitals Fe's Mössbauer splittings were mostly 1.6 to 3 times too large."}, "notes": ["The gradients are for atoms at rest. Vzz is the tensor's principal value of largest size. A coupling is the size of eQVzz/h, for the isotope's tabulated quadrupole moment Q (Stone, IAEA, INDC(NDS)-0833, 2021). A site's number counts its element's sites in the structure's order.", "Spin–orbit coupling is left out, which can move the gradients at and beside Pa and Pu. In our tests it moved some heavy elements' by next to nothing, and Bi's in Bi₂Se₃ by over half.", "The gradients are those of the magnetic state, whose order, uneven filling of the orbitals or slight distortion can give a site a gradient or an asymmetry that the structure's symmetry forbids. Where it makes a site's atoms differ, the largest is given. An NQR line leaves out the hyperfine field of that order, which would split it.", "The remaining notes are on the crystal's structure and ground state.", "Few compounds of Pa have been made, so a missing competing phase is likelier than usual.", "A partly filled 5f shell has several states in r²SCAN, and a calculation can end in one that is up to 0.1 eV per atom above the lowest, with another gap and another ranking of the magnetic orders.", "The ground state's moments on protactinium and plutonium are the spins alone, without the orbital moments that spin–orbit coupling brings. The real moments on protactinium and plutonium, and their order, may be quite different, or they may vanish.", "r²SCAN puts the filled 5f levels of protactinium and plutonium too high and the empty ones too low, so the real gap may be much wider than r²SCAN's.", "The ground state's band edges weren't searched for again with spin–orbit coupling, so its gap with that may be too wide. The ground state's two gaps alone don't show whether spin–orbit coupling has inverted the bands.", "r²SCAN can choose the wrong magnetic order, or give one to a crystal that really has none."], "structure": {"cell": {"a": 7.033, "b": 12.168, "c": 7.056, "beta": 109.41}, "sites": [["Li", "2a", 0, 0, 0], ["Li", "4g", 0, 0.3335, 0], ["Pa", "4h", 0, 0.1657, 0.5], ["Pu", "2d", 0, 0.5, 0.5], ["Se", "4i", 0.2487, 0, 0.7634], ["Se", "8j", 0.2436, 0.1703, 0.2402]], "relaxed_in": "r²SCAN", "starting_structure": "a calculated one from the Alexandria database"}, "values": {"sites": {"Li1": {"Vzz_1e21_V_per_m2": -0.023, "asymmetry": 0.45, "Vzz_axis": "towards a neighbouring Se", "isotope": "7Li", "quadrupole_coupling_size_MHz": 0.022, "highest_NQR_line_MHz": 0.012}, "Li2": {"Vzz_1e21_V_per_m2": 0.014, "asymmetry": 0.19, "Vzz_axis": "at 80° to its shortest bond (to Se)", "isotope": "7Li", "quadrupole_coupling_size_MHz": 0.014, "highest_NQR_line_MHz": 0.007}, "Pa": {"Vzz_1e21_V_per_m2": null}, "Pu": {"Vzz_1e21_V_per_m2": null}, "Se1": {"Vzz_1e21_V_per_m2": 0.85, "asymmetry": 0.24}, "Se2": {"Vzz_1e21_V_per_m2": 0.72, "asymmetry": 0.17}}}, "ground_state": {"method": "r²SCAN", "program": "dft", "energy_above_hull_meV_per_atom": 26, "magnetic_order": "antiferromagnetic"}, "notes_on_the_results": {"notes": ["In 10²¹ V/m², Vzz comes out as −3.29 (asymmetry 0.26) at Pa and −7.69 (asymmetry 0.35) at Pu. That isn't given as a value, since the f shell may be partly filled, and this calculation can't be relied on for which of its orbitals are filled."]}, "run_times": {"this_property": ["r²SCAN single point with electric field gradients (24 atoms, 75 k-points, spin-polarised): 99 s on 16 vCPUs (Intel Xeon)."]}}